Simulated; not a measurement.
{"title": "On GaF₃(01-12) with one added GaF₃ unit, one Ga atom takes 2 I in exchange for the surface's halide", "sort": "ligand exchange", "process": "A model of a step in thermal atomic layer etching. Materials and reagents are varied systematically, so this pair needn't be a known or workable etch.", "surface": "GaF₃(01-12) with one added GaF₃ unit. The reacting atom is the added Ga. It starts with 6 F as neighbours, of which 1 F is terminal.", "notation": "Each energy is that of its equation's right side less the left, so it's negative where energy is released. What isn't in square brackets is a gas.", "series": [{"series": "On fluorides and fluorinated surfaces, a metal atom takes 2 I in exchange for the surface's halide", "what_changes": "the surface", "here": "GaF₃(01-12) with one added GaF₃ unit"}, {"series": "On surfaces of GaF₃, a metal atom takes 2 I in exchange for the surface's halide", "what_changes": "the face or the site", "here": "GaF₃(01-12) with one added GaF₃ unit"}, {"series": "On GaF₃(01-12) with one added GaF₃ unit, one Ga atom takes 2 of an anionic ligand in exchange for the surface's halide", "what_changes": "the ligand", "here": "I"}, {"series": "On GaF₃(01-12) with one added GaF₃ unit, one Ga atom takes one I after another", "what_changes": "their number", "here": 2}], "method": {"slab": "The slab was cut from the crystal, at r²SCAN+rVV10's lattice, as a stoichiometric and nonpolar one whose ending the learned potential PET-MAD chose. Both its sides were relaxed in r²SCAN+rVV10 before its lowest atoms were held. One formula unit was then put on top, in the lowest place that the potential found, as a model of a rough surface. For this record DFT relaxed all but the 56 held atoms of the slab's 196 (Ga₄₉F₁₄₇), in a periodic cell of 14.21 by 14.21 Å at 86° (2.01 nm²) that is 32.5 Å high.", "dft": "Plane-wave PAW DFT in our DFT code, with a cutoff of 570 eV (around which the plane waves fade out), the Γ point alone, Gaussian smearing of 0.02 eV and a dipole correction. Each gas is one molecule in a box, at the same cutoff. Structures were converged on r²SCAN+rVV10's own forces, to 0.03 eV/Å unless a doubt says otherwise, by our optimiser, in which a learned potential only chooses the next point. Each energy is then a single point with a search for lower electronic states, magnetic ones included. The values in HSE06-D3(BJ), rev-vdW-DF2, RPBE and ωB97M-V are such single points on r²SCAN+rVV10's structures, and not those methods' own minima or saddles. RPBE has no dispersion term, so can put a state that dispersion binds, as it does a large adsorbed molecule, far too high.", "search": "Each changed surface was searched with the potential PET-MAD-S 1.6, learned from r²SCAN without spin, with D3(BJ) added, in 144 to 480 relaxations from random starts, short hot dynamics, ligands placed anew and hops of anions. Only forms in which every ligand is whole and bonded to the reacting atom, and no other metal atom has moved by over 1.6 Å, were counted. Those counts include a deeper search, from new starts and with more moves of anions, for the surface with 2 I on its Ga atom and 2 F fewer and the surface without its Ga atom and 3 F. The vacancy was also searched without the limit on moves, which gained 0.1 eV at most. Molecules' shapes and spins were searched with the learned potential OrbMol-v2. DFT relaxed the lowest one or few of each, and its own lowest is given. A lower form may exist.", "crystal": "The bulk crystal is GaF₃ in the space group R-3c, relaxed in r²SCAN+rVV10, with a 5×5×5 mesh of k-points."}, "known_errors": ["This sort missed our check against the temperatures at which chlorosilanes and TiCl₄ begin to etch fluoride powders, which tests only an order. Over 17 cases, the energy of an atom's whole removal from one flat face in r²SCAN+rVV10 put 28 of 38 like pairs (74%) in the measured order, where the mark was 75% and chance gives 50%. Those cases rest on seven slabs, and no other ligand or sort of surface was tested.", "A search with twice the effort and another seed led DFT to a form of one of the changed surfaces over 0.1 eV lower in 11 of 46 repeated cases (by up to 1.33 eV). Those repeats were made without any deeper search. On halides, slabs with 1.5 to 2.1 times the atoms changed 12 cases' energies by 0.076 eV on average (2.1% of their mean size), and by at most 0.22. VASP, on the same structures and where it found the same total moments, changed 26 cases' energies by 0.035 eV on average (1.3% of their mean size), and by at most 0.18. A finer k-mesh changed 24 cases' energies by 0.007 eV on average (0.2% of their mean size), and by at most 0.08.", "With two or more ligands on the atom, one search alone can miss a far lower form. ", "Molecules and crystals passed our check of the changes between like cases, against measured or tabulated enthalpies, which include the vibrations that these energies lack. r²SCAN+rVV10's mean errors, with their shares of the enthalpies' mean size, were 0.17 eV (5%) for 19 sublimations of halides, 0.10 eV (9%) for 13 gaseous dimers and adducts, 0.31 eV (33%) for 9 gas reactions that each exchange two to four F for Cl (half of it from InF₃ alone) and 0.33 eV (35%) for 4 reactions that form gaseous acetylacetonates. In the first two groups its values mostly lie above the enthalpies. On r²SCAN+rVV10's structures the four shares were 4, 8, 50 and 52% in HSE06-D3(BJ); 11, 10, 39 and 46% in rev-vdW-DF2; 43, 42, 41 and 53% in RPBE; 4, 5, 35 and 24% in ωB97M-V.", "Energies are electronic ones, extrapolated to no smearing, with no zero-point, thermal or entropy terms and no spin–orbit coupling. They hold for this slab and coverage, and the slab's size wasn't varied for this case.", "These are differences between minima. No barrier was calculated, nor any decomposition of the ligands, and each gas is the one written molecule, though some would condense or form larger ones."], "values": [{"quantity": "energy to take up the last ligand from its acid", "definition": "[the surface with 1 I on its Ga atom and 1 F fewer] + HI → [the surface with 2 I on its Ga atom and 2 F fewer] + HF", "eV": {"r²SCAN+rVV10": -0.33, "HSE06-D3(BJ)": -0.57, "rev-vdW-DF2": -0.46, "RPBE": -0.25, "ωB97M-V": -0.35}, "agreement": "The 4 methods with dispersion agree on the sign, and span 0.24 eV, or 73% of r²SCAN+rVV10's value. RPBE, without dispersion, has the same sign as r²SCAN+rVV10."}, {"quantity": "energy for the atom to leave with its ligands", "definition": "[the surface with 2 I on its Ga atom and 2 F fewer] → [the surface without its Ga atom and 3 F] + GaFI₂", "eV": {"r²SCAN+rVV10": 2.6, "HSE06-D3(BJ)": 2.32, "rev-vdW-DF2": 1.97, "RPBE": 0.54, "ωB97M-V": 2.49}, "agreement": "The 4 methods with dispersion agree on the sign, and span 0.63 eV, or 24% of r²SCAN+rVV10's value. RPBE, without dispersion, has the same sign as r²SCAN+rVV10."}, {"quantity": "energy for the atom to leave as its plain halide", "definition": "[the starting surface] → [the surface without its Ga atom and 3 F] + GaF₃", "eV": {"r²SCAN+rVV10": 3.0, "HSE06-D3(BJ)": 2.49, "rev-vdW-DF2": 2.16, "RPBE": 0.95, "ωB97M-V": 2.8}, "agreement": "The 4 methods with dispersion agree on the sign, and span 0.84 eV, or 28% of r²SCAN+rVV10's value. RPBE, without dispersion, has the same sign as r²SCAN+rVV10."}, {"quantity": "energy of the whole removal from this site", "definition": "[the starting surface] + 2 HI → [the surface without its Ga atom and 3 F] + GaFI₂ + 2 HF", "eV": {"r²SCAN+rVV10": 1.79, "HSE06-D3(BJ)": 1.1, "rev-vdW-DF2": 0.97, "RPBE": -0.24, "ωB97M-V": 1.6}, "agreement": "The 4 methods with dispersion agree on the sign, and span 0.82 eV, or 46% of r²SCAN+rVV10's value. RPBE, without dispersion, has the opposite sign to r²SCAN+rVV10."}, {"quantity": "energy of the whole removal from the bulk crystal", "definition": "[one Ga atom's share of the bulk crystal] + 2 HI → GaFI₂ + 2 HF", "eV": {"r²SCAN+rVV10": 1.72, "HSE06-D3(BJ)": 1.14, "rev-vdW-DF2": 1.03, "RPBE": -0.05, "ωB97M-V": 1.55}, "agreement": "The 4 methods with dispersion agree on the sign, and span 0.69 eV, or 40% of r²SCAN+rVV10's value. RPBE, without dispersion, has the opposite sign to r²SCAN+rVV10."}, {"quantity": "dimerisation energy of the product", "definition": "2 GaFI₂ → (GaFI₂)₂", "eV": {"r²SCAN+rVV10": -1.63, "HSE06-D3(BJ)": -1.51, "rev-vdW-DF2": -1.31, "RPBE": -0.86, "ωB97M-V": -1.6}, "agreement": "The 4 methods with dispersion agree on the sign, and span 0.32 eV, or 20% of r²SCAN+rVV10's value. RPBE, without dispersion, has the same sign as r²SCAN+rVV10."}, {"quantity": "energy to take up the last ligand from another reagent", "definition": "[the surface with 1 I on its Ga atom and 1 F fewer] + SiI₄ → [the surface with 2 I on its Ga atom and 2 F fewer] + SiFI₃", "eV": {"r²SCAN+rVV10": -0.9, "HSE06-D3(BJ)": -0.95, "rev-vdW-DF2": -0.96, "RPBE": -0.73, "ωB97M-V": -0.92}, "agreement": "The 4 methods with dispersion agree on the sign, and span 0.06 eV, or 7% of r²SCAN+rVV10's value. RPBE, without dispersion, has the same sign as r²SCAN+rVV10."}, {"quantity": "energy of the whole removal from this site by that reagent", "definition": "[the starting surface] + 2 SiI₄ → [the surface without its Ga atom and 3 F] + GaFI₂ + 2 SiFI₃", "eV": {"r²SCAN+rVV10": 0.65, "HSE06-D3(BJ)": 0.35, "rev-vdW-DF2": -0.03, "RPBE": -1.21, "ωB97M-V": 0.45}, "agreement": "The 4 methods with dispersion lie on both sides of zero, and span 0.68 eV, or 105% of r²SCAN+rVV10's value. RPBE, without dispersion, has the opposite sign to r²SCAN+rVV10."}], "states": {"about": "All of these are r²SCAN+rVV10's, unless a key names another method. An atom's number is its place in the cell, and a bonded neighbour is any atom within about 1.3 times the sum of the covalent radii. A slab's gap and edges are those of the whole thin slab at its k-points, surface states and underside included, so they aren't the material's own. Where a molecule has no bound empty level, its LUMO is a state of its box. The dipole is the whole cell's, and is positive where its positive end is on top. Numbers differ from state to state. Positions are those of the reacting atom, its ligands and their bonded neighbours, or of the atoms around a vacancy, with the vacuum along +z.", "each": [{"state": "the starting surface", "formula": "Ga₄₉F₁₄₇", "bonded_neighbours_Å": {"Ga193": "F195 1.72, F194 1.91, F196 1.93, F177 1.97, F184 1.98, F172 2.29"}, "bonds_that_tie_it_to_the_surface_Å": {"Ga193": [1.91, 1.93, 1.97, 1.98, 2.29]}, "bader_charges_e": {"Ga193": 2.18}, "gap_eV": {"r²SCAN+rVV10": 4.47, "HSE06-D3(BJ)": 6.02}, "band_edges_from_the_vacuum_eV": {"r²SCAN+rVV10": {"highest_filled": -10.18, "lowest_empty": -5.71}, "HSE06-D3(BJ)": {"highest_filled": -11.37, "lowest_empty": -5.35}}, "dipole_e_Å": 0.08, "positions_Å": "F172 0.56 9.53 14.96; F177 -1.67 8.30 16.71; F184 1.10 10.98 16.79; Ga193 -0.15 9.48 17.13; F194 -1.40 10.79 16.54; F195 -0.20 9.50 18.85; F196 1.08 8.05 16.71"}, {"state": "the surface with 1 I on its Ga atom and 1 F fewer", "formula": "Ga₄₉IF₁₄₆", "other_starts_relaxed_by_dft_lie_higher_by_eV": [0.12, 0.22, 0.22], "bonded_neighbours_Å": {"Ga193": "F194 1.93, F195 1.95, F177 2.01, F184 2.01, I196 2.43"}, "bonds_that_tie_it_to_the_surface_Å": {"Ga193": [1.93, 1.95, 2.01, 2.01]}, "ligands'_bonds_to_metal_atoms_Å": ["I: I196–Ga193 2.43"], "rise_from_its_starting_place_Å": 0.12, "bader_charges_e": {"Ga193": 1.83, "I196": -0.3}, "gap_eV": {"r²SCAN+rVV10": 2.33, "HSE06-D3(BJ)": 3.15}, "dipole_e_Å": 0.53}, {"state": "the surface with 2 I on its Ga atom and 2 F fewer", "formula": "Ga₄₉I₂F₁₄₅", "other_starts_relaxed_by_dft_lie_higher_by_eV": [0.0, 0.11, 0.26], "bonded_neighbours_Å": {"Ga193": "F194 1.89, F184 2.08, F97 2.08, I196 2.46, I195 2.64"}, "bonds_that_tie_it_to_the_surface_Å": {"Ga193": [1.89, 2.08, 2.08]}, "ligands'_bonds_to_metal_atoms_Å": ["I: I195–Ga44 2.67, I195–Ga193 2.64", "I: I196–Ga193 2.46"], "rise_from_its_starting_place_Å": 0.39, "bader_charges_e": {"Ga193": 1.6, "I195": -0.21, "I196": -0.32, "sum over the ligands": -0.54}, "gap_eV": {"r²SCAN+rVV10": 2.34, "HSE06-D3(BJ)": 3.16}, "band_edges_from_the_vacuum_eV": {"r²SCAN+rVV10": {"highest_filled": -7.47, "lowest_empty": -5.13}, "HSE06-D3(BJ)": {"highest_filled": -7.93, "lowest_empty": -4.76}}, "dipole_e_Å": 0.72, "positions_Å": "Ga44 1.28 7.66 14.87; F97 -1.83 8.42 16.78; F184 0.94 11.15 16.83; Ga193 -0.41 9.73 17.52; F194 -1.54 10.91 16.56; I195 1.42 7.83 17.53; I196 -0.97 10.27 19.85"}, {"state": "HI", "formula": "HI", "bonded_neighbours_Å": {"H1": "I2 1.61"}, "bader_charges_e": {"H1": -0.06, "I2": 0.06}}, {"state": "HF", "formula": "HF", "bonded_neighbours_Å": {"H1": "F2 0.92"}, "bader_charges_e": {"H1": 0.72, "F2": -0.72}}, {"state": "the surface without its Ga atom and 3 F", "formula": "Ga₄₈F₁₄₄", "other_starts_relaxed_by_dft_lie_higher_by_eV": [0.28, 0.46], "bonded_neighbours_Å": {"F172": "Ga44 1.84, Ga48 1.94", "F184": "Ga48 1.74", "F177": "Ga15 1.74", "Ga44": "F173 1.83, F96 1.84, F172 1.84, F171 1.85, F175 1.85", "Ga29": "F78 1.83, F135 1.84, F116 1.84, F77 1.85, F97 1.85"}, "gap_eV": {"r²SCAN+rVV10": 4.49, "HSE06-D3(BJ)": 6.03}, "dipole_e_Å": 0.01, "positions_Å": "Ga29 -2.14 11.32 14.68; Ga44 1.17 7.77 14.68; F172 1.01 9.45 15.44; F177 -2.69 8.33 16.70; F184 1.10 11.87 16.70"}, {"state": "GaFI₂", "formula": "GaI₂F", "bonded_neighbours_Å": {"Ga1": "F2 1.73, I4 2.44, I3 2.44"}, "bader_charges_e": {"Ga1": 1.36, "F2": -0.71, "I3": -0.33, "I4": -0.33}, "homo_lumo_gap_eV": {"r²SCAN+rVV10": 4.22, "HSE06-D3(BJ)": 4.92}, "positions_Å": "Ga1 8.34 8.26 7.86; F2 9.01 8.66 6.31; I3 7.00 6.22 7.98; I4 8.82 9.78 9.70"}, {"state": "GaF₃", "formula": "GaF₃", "bonded_neighbours_Å": {"Ga1": "F4 1.72, F2 1.72, F3 1.72"}, "bader_charges_e": {"Ga1": 2.07, "F4": -0.69}}, {"state": "(GaFI₂)₂", "formula": "Ga₂I₄F₂", "bonded_neighbours_Å": {"Ga1": "F6 1.92, F2 1.92, I4 2.45, I3 2.45", "Ga5": "F2 1.92, F6 1.92, I8 2.45, I7 2.45"}, "bader_charges_e": {"Ga1": 1.44, "Ga5": 1.44, "F6": -0.75, "I8": -0.34}}, {"state": "SiI₄", "formula": "SiI₄", "bonded_neighbours_Å": {"Si1": "I5 2.44, I3 2.44, I2 2.44, I4 2.44"}, "bader_charges_e": {"Si1": 2.04, "I5": -0.51}}, {"state": "SiFI₃", "formula": "SiI₃F", "bonded_neighbours_Å": {"Si1": "F2 1.58, I5 2.42, I3 2.42, I4 2.42"}, "bader_charges_e": {"Si1": 2.5, "F2": -0.87, "I5": -0.54}}]}, "run_times": ["r²SCAN+rVV10 relaxation in our DFT code, with the learned potential PET-MAD choosing the steps, 15 runs (192 to 196 atoms): 89 to 619 s each on 16 vCPUs (AMD EPYC, Intel Xeon).", "r²SCAN+rVV10 single point in our DFT code, with a search for lower electronic states, 15 runs (192 to 196 atoms): 132 to 470 s each on 16 vCPUs (AMD EPYC, AMD EPYC 9755, Intel Xeon).", "search for low forms with the learned potential PET-MAD and D3(BJ), 8 runs (192 to 196 atoms): 1,784 to 5,739 s each on 16 vCPUs (AMD EPYC, Intel Xeon).", "rev-vdW-DF2 single point in our DFT code, with a search for lower electronic states, 5 runs (192 to 196 atoms): 103 to 200 s each on 16 vCPUs (AMD EPYC, AMD EPYC 9755, Intel Xeon).", "RPBE single point in our DFT code, with a search for lower electronic states, 5 runs (192 to 196 atoms): 83 to 146 s each on 16 vCPUs (AMD EPYC, Intel Xeon, Intel Xeon 6975P-C).", "HSE06-D3(BJ) single point in our DFT code, with a search for lower electronic states, 4 runs (192 to 196 atoms): 747 to 970 s each on 16 vCPUs (AMD EPYC, Intel Xeon).", "a run of our DFT code that needed more memory, 4 runs (192 to 196 atoms): 757 to 2,303 s each on 16 vCPUs (AMD EPYC, Intel Xeon).", "ωB97M-V single point in our DFT code, with a search for lower electronic states, 3 runs (192 to 196 atoms): 1,040 to 5,273 s each on 32 vCPUs (AMD EPYC, Intel Xeon).", "ωB97M-V single point in our DFT code, with a search for lower electronic states, 2 runs (196 atoms): 71 to 74 s each on one H100.", "HSE06-D3(BJ) single point in our DFT code, with a search for lower electronic states (196 atoms): 24 s on one H100.", "search for a molecule's low forms with the learned potential OrbMol-v2, 7 runs (2 to 7 atoms): 9 to 25 s each on 8 vCPUs (AMD EPYC, Intel Xeon).", "r²SCAN+rVV10 relaxation of a molecule in our DFT code, with the learned potential OrbMol-v2 choosing the steps, 7 runs (2 to 8 atoms): 12 to 29 s each on 16 vCPUs (AMD EPYC, Intel Xeon).", "r²SCAN+rVV10 single point of a molecule in our DFT code, with a search for lower electronic states, 6 runs (2 to 5 atoms): 29 to 197 s each on 8 vCPUs (AMD EPYC, Intel Xeon).", "rev-vdW-DF2 single point of a molecule in our DFT code, with a search for lower electronic states, 6 runs (2 to 5 atoms): 18 to 135 s each on 8 vCPUs (AMD EPYC, Intel Xeon).", "RPBE single point of a molecule in our DFT code, with a search for lower electronic states, 6 runs (2 to 5 atoms): 9 to 48 s each on 8 vCPUs (AMD EPYC, Intel Xeon).", "HSE06-D3(BJ) single point of a molecule in our DFT code, with a search for lower electronic states, 3 runs (2 to 4 atoms): 19 to 23 s each on 8 vCPUs (AMD EPYC).", "ωB97M-V single point of a molecule in our DFT code, with a search for lower electronic states, 3 runs (2 to 4 atoms): 61 to 90 s each on 8 vCPUs (AMD EPYC).", "HSE06-D3(BJ) single point of a molecule in our DFT code, with a search for lower electronic states, 2 runs (4 to 8 atoms): 27 to 40 s each on 16 vCPUs (AMD EPYC).", "ωB97M-V single point of a molecule in our DFT code, with a search for lower electronic states, 2 runs (4 to 8 atoms): 91 to 228 s each on 16 vCPUs (Intel Xeon).", "r²SCAN+rVV10 single point of a molecule in our DFT code, with a search for lower electronic states (8 atoms): 122 s on 16 vCPUs (Intel Xeon).", "rev-vdW-DF2 single point of a molecule in our DFT code, with a search for lower electronic states (8 atoms): 26 s on 16 vCPUs (Intel Xeon).", "RPBE single point of a molecule in our DFT code, with a search for lower electronic states (8 atoms): 36 s on 16 vCPUs (Intel Xeon).", "HSE06-D3(BJ) single point of a molecule in our DFT code, with a search for lower electronic states, 2 runs (5 atoms): 11 to 17 s each on one H200.", "ωB97M-V single point of a molecule in our DFT code, with a search for lower electronic states, 2 runs (5 atoms): 18 to 20 s each on one H200.", "r²SCAN+rVV10 single point of the bulk crystal in our DFT code, with a search for lower electronic states (8 atoms): 5 s on 16 vCPUs (AMD EPYC).", "rev-vdW-DF2 single point of the bulk crystal in our DFT code, with a search for lower electronic states (8 atoms): 5 s on 16 vCPUs (AMD EPYC).", "RPBE single point of the bulk crystal in our DFT code, with a search for lower electronic states (8 atoms): 4 s on 16 vCPUs (AMD EPYC).", "HSE06-D3(BJ) single point of the bulk crystal in our DFT code, with a search for lower electronic states (8 atoms): 56 s on 16 vCPUs (AMD EPYC).", "ωB97M-V single point of the bulk crystal in our DFT code, with a search for lower electronic states (8 atoms): 18 s on one H200."]}